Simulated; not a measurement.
{"formula": "LiAc3Co2O9", "space_group": "P-3m1", "property": "magnetocrystalline anisotropy and orbital moments", "method": {"name": "r²SCAN with spin–orbit coupling, by second variation with a local stand-in for r²SCAN's exchange–correlation kernel in the spins' response", "program": "dft", "known_error": "Our tests hardly cover such a crystal, and so don't give its error."}, "notes": ["Spin–orbit coupling is added to the collinear state by second variation. In r²SCAN the spin moments within atomic spheres are Co ±0.84 μB. This calculation leaves out the U, so its moments and gap differ from the ground state's. Without spin–orbit coupling, and on a rough k-mesh, the gap is about 0.5 eV.", "Orbital moments are means over a site's atoms, within atomic spheres, in second variation, and positive where parallel to the atom's spin.", "The finest k-mesh has 360 points, with 192 empty bands and a smearing of 0.05 eV.", "The anisotropy is for 0 K, and includes the dipolar energy. We haven't tested the orbital moments against measurements.", "The remaining notes are on the crystal's structure and ground state.", "In our tests on oxides, the gap in r²SCAN with a U missed measured ones by 0.5 eV on average, and was about as often too wide as too narrow.", "With spin–orbit coupling a gap in r²SCAN+U is usually too narrow, so it needn't be nearer the real one than the gap without.", "r²SCAN+U can choose the wrong magnetic order, or give one to a crystal that really has none."], "caution": "Some of these results are doubtful; see the notes after them.", "values": {"anisotropy_constant_MJ_per_m3": 0.034, "anisotropy_energy_meV_per_magnetic_atom": 0.019, "easy_axis": "[0.45 0.91 1]", "hard_axis": "a", "direction_is_clear_of_the_known_error": false, "orbital_moments_μB": {"spins along [0.45 0.91 1]": {"Co": 0.02}, "spins along [0.50 1 −0.45]": {"Co": 0.024}}}, "structure": {"cell": {"a": 5.49, "c": 6.745}, "sites": [["Li", "1a", 0, 0, 0], ["Co", "2d", "1/3", "2/3", 0.3296], ["Ac", "1b", 0, 0, 0.5], ["Ac", "2d", "1/3", "2/3", 0.8367], ["O", "3f", 0.5, 0, 0.5], ["O", "6i", 0.175, 0.825, 0.1768]], "relaxed_in": "r²SCAN+U (U = 2.3 eV on Co)", "starting_structure": "a calculated one from the Alexandria database"}, "ground_state": {"method": "r²SCAN+U", "program": "dft", "energy_above_hull_meV_per_atom": 0, "magnetic_order": "antiferromagnetic"}, "notes_on_the_results": {"notes": ["In the calculated order, spins are opposed in 1/3 of the Co–Co pairs at 3.92 Å and in 2/3 at 5.46 Å. The real crystal's pattern can be another.", "These values may be far off, even in sign, since it is an insulator whose Co has 3 of one spin's d orbitals, and 2 of the other's, over 80% full.", "The easiest direction comes out as [0.45 0.91 1]. Spins along [0.50 1 −0.45] cost 0.0188 meV per magnetic atom more, and along a, the hardest, 0.0507. The barrier between the first two is K = 0.0342 MJ/m³, to within about 0.0021 from the k-points and their smearing. K is less than semilocal functionals usually miss by in an insulator, so which direction is easier isn't settled. The order has less symmetry than the crystal, and this is for the domain whose spins are reversed by the shortest step along [110] and kept by that along a.", "In meV per magnetic atom, the energy along [0.50 1 −0.45] less that along [0.45 0.91 1] is made of +0.0210 from spin–orbit coupling in second variation and −0.0022 from the dipolar fields of every atom's moment, an anion's too (without a sample's shape). Half the change in each element's spin–orbit energy is Li +0.0000, Co −0.0427, Ac +0.0536, O +0.0031. That splits what two elements cause together equally between them, and would add up to the first part if second order were exact.", "The DFT code's own check of how the spins respond is poor here, so second variation may be far off a self-consistent result.", "The remaining notes are on the crystal's structure and ground state.", "The ground state's band edges weren't searched for again with spin–orbit coupling, so its gap with that may be too wide."]}, "run_times": {"this_property": ["r²SCAN single point with force-theorem magnetic anisotropy, 5 runs (30 atoms, spin-polarised): from 2.9 min (36 k-points) to 11 min (45 k-points, 360-point k-mesh for the non-self-consistent bands) on 16 vCPUs, summing to 25 min.", "pymatgen, Ewald sums of magnetic dipoles: 1 s on 4 vCPUs (AMD EPYC).", "Together these used 6.7 vCPU-hours."]}}